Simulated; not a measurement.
{"formula": "FeTiO3", "space_group": "Pnma", "property": "magnetic ground state among collinear orders", "method": {"name": "r²SCAN+U (U = 2.5 eV on Fe and 1.4 eV on Ti)", "program": "dft", "known_error": "On oxides and halides with a U in our tests, it told rightly whether a magnet has a net moment or is an antiferromagnet in 158 of 184, missed measured ordered moments by 0.3 μB on average, and gave an order to 10 of 11 that really have none. Its competing phases and elements may have used one too. Put on one zero, their energies agreed within 0.13 meV per atom in nine of ten, but about one magnetic run in fifty ended in another state."}, "notes": ["The moments are spins alone, and a site's is that within a sphere whose radius is about 0.4 of its atom's shortest bond.", "In our tests on oxides, the gap in r²SCAN with a U missed measured ones by 0.5 eV on average, and was about as often too wide as too narrow."], "caution": "Some of these results are doubtful; see the notes after them.", "structure": {"cell": {"a": 5.224, "b": 7.477, "c": 5.193}, "sites": [["Fe", "4c", 0.0374, 0.25, 0.5108], ["Ti", "4a", 0, 0, 0], ["O", "4c", 0.4395, 0.25, 0.6056], ["O", "8d", 0.1794, 0.5573, 0.6743]], "relaxed_in": "r²SCAN+U (U = 2.5 eV on Fe and 1.4 eV on Ti)", "starting_structure": "a calculated one from the Open Quantum Materials Database"}, "values": {"magnetic_order": "antiferromagnetic", "kind_of_order_is_decided_in_this_method": true, "net_moment_μB_per_formula_unit": 0.0, "site_moments_μB": {"Fe": [3.42, -3.42]}, "list_of_orders": [{"order": "the ground state's order (spins opposed in all of the Fe–Fe pairs at 3.61 Å, all of the bridged Fe–Fe pairs at 3.76 Å and none of the Fe–Fe pairs at 5.20 Å)", "energy_meV_per_magnetic_atom": -17.8}, {"order": "spins opposed in half of the Fe–Fe pairs at 3.61 Å, all of the bridged Fe–Fe pairs at 3.76 Å and all of the Fe–Fe pairs at 5.20 Å", "energy_meV_per_magnetic_atom": -17.0}, {"order": "spins opposed in half of the Fe–Fe pairs at 3.61 Å, all of the bridged Fe–Fe pairs at 3.76 Å and none of the Fe–Fe pairs at 5.20 Å", "energy_meV_per_magnetic_atom": -16.4}, {"order": "parallel spins", "energy_meV_per_magnetic_atom": 0}]}, "ground_state": {"method": "r²SCAN+U", "program": "dft", "energy_above_hull_meV_per_atom": 63}, "notes_on_the_results": {"notes": ["By their coarse meshes of k-points, the list's energies can be several meV off.", "The crystal lies 63 meV per atom above another structure of this formula, one from the Materials Project in space group P-1.", "Spins are opposed in all of the Fe–Fe pairs at 3.60 Å and in all at 3.76 Å. The spins form alternating (110) layers, 2.1 Å apart.", "This is the lowest state found from 15 collinear starts. The list's distances and energies, per Fe, are from rougher runs with fewer k-points, on the structure relaxed from parallel spins. With the two compared states relaxed and with the full k-points, this state lies 18.3 meV per Fe below parallel spins. The list leaves out further states, from −15.0 up.", "The electrons with a U may settle in several states, and this is the lowest that a search found in this cell. A run that starts from free atoms' orbitals, with high parallel spins, ends instead in another insulating state. Before DFT's relaxation, which may have begun from a structure that a learned potential had relaxed, that lies 5 meV per atom above the lowest state that a search of the orbitals finds."]}}